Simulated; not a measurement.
{"formula": "Cs2MnFe(CN)6", "space_group": "Fm-3m", "property": "a calculation that gave no result", "of": {"calculation": "magnetocrystalline anisotropy", "settings": {"functional": "r2SCAN", "self-consistent": false}}, "method": {"name": "magnetocrystalline anisotropy, for the crystal as relaxed in r²SCAN", "program": "dft"}, "notes": ["The remaining notes are on the crystal's structure and ground state.", "r²SCAN can choose the wrong magnetic order, or give one to a crystal that really has none."], "caution": "The crystal's structure or ground state is in some doubt; see the notes after the results.", "structure": {"cell": {"a": 10.488}, "sites": [["Cs", "8c", 0.25, 0.25, 0.25], ["Mn", "4a", 0, 0, 0], ["Fe", "4b", 0.5, 0.5, 0.5], ["C", "24e", 0.3211, 0, 0], ["N", "24e", 0.2096, 0, 0]], "relaxed_in": "r²SCAN", "starting_structure": "a calculated one from the Materials Project"}, "ground_state": {"method": "r²SCAN", "program": "dft", "energy_above_hull_meV_per_atom": 0, "magnetic_order": "ferromagnetic"}, "notes_on_the_results": {"notes": ["It gave no orbital moments. Spin–orbit coupling is added to the collinear state by second variation. In r²SCAN the spin moments within atomic spheres are Mn 4.22, Fe 0.06 μB. The net spin moment gives μ₀M = 0.20 T. Without spin–orbit coupling, and on a rough k-mesh, the gap is about 3.0 eV. The crystal and its order are cubic, so to second order in the coupling no direction is favoured. The fourth-order constant that is left isn't calculated. Orbital moments within atomic spheres are all under 0.002 μB. The finest k-mesh has 27 points, with 160 empty bands and a smearing of 0.05 eV.", "The remaining notes are on the crystal's structure and ground state.", "The spins lie 7.4 Å or more apart and hardly couple, so they would be paramagnetic at all but the lowest temperatures.", "Without a U, the gap in r²SCAN of a compound with moments on an open d shell can be several times too narrow."]}, "run_times": {"this_calculation": ["r²SCAN single point with force-theorem magnetic anisotropy (16 atoms, 3×3×3 k-mesh, spin-polarised): 30 s on 4 vCPUs (AMD EPYC)."]}}